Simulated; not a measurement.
{"formula": "VCrIrAl", "space_group": "F-43m", "property": "orbital make-up of the electronic states", "method": {"name": "r²SCAN, with Löwdin's projections of the states", "program": "our DFT code", "known_error": "In our tests on 61 crystals, our DFT code and VASP agreed within 0.05 eV on a centre and 1 point on a share nine times in ten, but another choice of orbitals often changes a share by 10 to 60% of itself, and typically moves a centre by 0.1 eV, or by 0.3 for an early metal's d and 0.7 for a metal's p."}, "notes": ["Our DFT code projects the states on free atoms' orbitals, made orthogonal by Löwdin's method, and our own script averages over energy, so counts and shares are approximate.", "A shell's centre is the mean energy of the middle 80% of its filled states, over all its element's atoms, and its marks are the means around their 10% and 90% points. Its count includes its share of the bonds, so a formally empty shell has one too.", "Energies are from the Fermi level, and states are counted down to −12 eV, or −17 for V 3d, Cr 3d and Al 3p. A shell may have gaps between its marks, so its centre is a mean and needn't be a level. Weight in a distant band can pull a mark far out, and the centre too.", "Densities of states are of both spins, and are converged to about 5%, except beside narrow peaks and in dips. Those at the Fermi level are averaged over about 0.1 eV, so beside a steep edge they take in its tail.", "The rest of the states lies in shells that aren't named, such as most elements' outer s, or in no orbital, as between the atoms. Most metals' empty p shells aren't projected on, so their neighbours' counts and shares take in part of that weight.", "These states are calculated without spin–orbit coupling, which would split Ir 5d.", "The remaining notes are on the crystal's structure and ground state.", "r²SCAN puts the magnetic metals Cr, Fe and Co too low in energy beside many of their compounds, so one that has been made can seem unstable, most of all where that element is among its competing phases.", "r²SCAN can give a metal moments that are too large, or that the real one lacks, and can choose the wrong order."], "structure": {"cell": {"a": 5.981}, "sites": [["V", "4a", 0, 0, 0], ["Cr", "4c", 0.25, 0.25, 0.25], ["Ir", "4d", 0.75, 0.75, 0.75], ["Al", "4b", 0.5, 0.5, 0.5]], "relaxed_in": "r²SCAN", "starting_structure": "a calculated one from the Open Quantum Materials Database"}, "values": {"filled_shells": {"V 3d": {"electrons_per_atom": 3.8, "centre_eV": -2.58, "lower_mark_eV": -5.3, "upper_mark_eV": -0.6}, "Cr 3d": {"electrons_per_atom": 5.2, "centre_eV": -2.2, "lower_mark_eV": -4.9, "upper_mark_eV": -0.7}, "Ir 5d": {"electrons_per_atom": 8.0, "centre_eV": -4.09, "lower_mark_eV": -5.7, "upper_mark_eV": -2.0}, "Al 3p": {"electrons_per_atom": 2.5, "centre_eV": -4.09, "lower_mark_eV": -6.8, "upper_mark_eV": -1.5}}, "states_at_the_fermi_level_per_eV_per_atom": 0.51, "mean_states_per_eV_per_atom_in_ranges_from_the_fermi_level": {"−1.5 to 0 eV": 0.54, "−0.3 to 0 eV": 0.41, "0 to 0.3 eV": 0.52, "0 to 1.5 eV": 0.97}, "shares_at_the_fermi_level_percent": {"Cr 3d": 41, "V 3d": 31, "Ir 5d": 19, "Al 3p": 2, "the rest": 7}, "states_at_the_fermi_level_per_eV_per_atom_of_its_element": {"V 3d": 0.63, "Cr 3d": 0.85, "Ir 5d": 0.39, "Al 3p": 0.048}}, "ground_state": {"method": "r²SCAN", "program": "our DFT code", "energy_above_hull_meV_per_atom": 48, "magnetic_order": "ferrimagnetic"}, "notes_on_the_results": {"notes": ["Within 1.5 eV of the Fermi level the density of states, per eV and atom and averaged over about 0.1 eV, is highest (1.76) at +1.05 eV. Within 1.5 eV of the Fermi level it is lowest (0.40) at −0.20 eV."]}, "run_times": {"this_property": ["Our DFT code, r²SCAN single point with density of states (4 atoms, 10×10×10 k-mesh, 19×19×19 k-mesh for the density of states, spin-polarised): 30 s on 4 vCPUs (AMD EPYC)."]}}